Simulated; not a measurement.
{"formula": "C4H2O3", "space_group": "P2_12_12_1", "property": "lattice thermal conductivity", "of": {"temperature_K": 600}, "method": {"name": "the phonons' Boltzmann equation with three-phonon, four-phonon and isotope scattering, and wave-like tunnelling between branches, on forces from r²SCAN+rVV10", "program": "The DFT code, phono3py 4.13 and FourPhonon 1.3, with our own scripts for the force constants", "known_error": "In our tests near 300 K, some in PBEsol, crystals that were too anharmonic for this method or had imaginary modes came out at 0.3 to 4 times the measured value."}, "notes": ["Wavevectors q are in the reciprocal axes of the conventional cell.", "The remaining notes are on the crystal's structure and ground state.", "In a crystal of molecules, the gap in r²SCAN+rVV10 was typically 35 to 45% narrower than by G₀W₀ in our tests."], "caution": "Some of these results are doubtful; see the notes after them.", "structure": {"cell": {"a": 5.231, "b": 6.825, "c": 10.91}, "sites": [["C", "4a", 0.0573, 0.0499, 0.4762], ["C", "4a", 0.1222, 0.9403, 0.8359], ["C", "4a", 0.162, 0.1822, 0.2952], ["C", "4a", 0.1841, 0.019, 0.9436], ["H", "4a", 0.0491, 0.4562, 0.7179], ["H", "4a", 0.076, 0.1161, 1.0019], ["O", "4a", 0.0269, 0.6755, 0.1154], ["O", "4a", 0.0751, 0.514, 0.937], ["O", "4a", 0.1332, 0.2759, 0.2034]], "relaxed_in": "r²SCAN+rVV10", "starting_structure": "a measured one from the Crystallography Open Database"}, "values": {"conductivity_W_per_m_K": null}, "ground_state": {"method": "r²SCAN+rVV10", "program": "dft", "energy_above_hull_meV_per_atom": 284, "magnetic_order": "none"}, "notes_on_the_results": {"notes": ["The conductivity isn't settled, since at 600 K the calculated widths of its phonons are on average 54.2% of their frequencies, counting none as over 100%, and we trust this perturbation theory only up to 8%. Without four-phonon scattering, whose calculated rates are unsure once they are so high, the mean width would be 9.1%. The fitted force constants give no imaginary phonon.", "Much of the heat would pass by tunnelling between modes, which this method overestimates in a crystal of weakly bound layers, chains or molecules. The solution itself came to 3.61 W/(m K), as a mean over directions. That and the figures below may be far off, and count as no values. In our tests, crystals that were too anharmonic mostly came out at 0.4 to 0.9 times their measured conductivities, but CuI at 4 times. The force constants were fitted to the forces in 70 randomly displaced supercells, with Born charges found by perturbation theory with r²SCAN.", "By direction, the solution came to 3.60 W/(m K) along a, 1.92 along b and 5.33 along c. The lowest isn't settled, since much of it is tunnelling between modes, which this method overestimates across weakly bound layers or chains. The middle principal value, 3.60, may be too high, since 99% of it is tunnelling between modes, which this method overestimates across weakly bound chains or molecules.", "The heat capacity is 2.64 MJ/(m³ K). In displacements as large as classical thermal motion's, the cubic forces are 18% of the harmonic ones. The strongest bonds set that figure, which says little of a loosely held atom. Over all the modes, most of which carry little heat, the phonons' widths are on average 54.2% of their frequencies, and would be 9.1% without four-phonon scattering. Four-phonon collisions make 70% of the scattering of those that carry the heat.", "Half of the heat is carried by phonons below 34 cm⁻¹, and nine tenths below 91, in a spectrum that reaches 3280 and whose widest gap runs from 1872 to 3252. Half is carried by free paths of over 0.38 nm, in modes that hold 0.78% of the heat capacity. Half is carried by phonons that are faster than 1.6 km/s, and half by those that live longer than 0.24 ps. These medians follow whichever modes still carry the heat, so more scattering can raise them.", "By frequency, in steps of 100 cm⁻¹ from zero, the shares of the heat are 92, 3, 0, 0, 0 and 1%, with 4% above 600. By branch, counted from the lowest at each wavevector, the first 6 carry 33, 24, 15, 4, 6 and 1%, and the other 102 together 18%.", "These are the 8 modes with the largest shares of the heat on this mesh of 147 wavevectors, each with its number of equivalent wavevectors, its frequency, speed and lifetime, and their joint share: branch 1 at q = (1/7, 0, 0), ×2, 6 cm⁻¹, 1.6 km/s, 2.1 ps, 5.6%; branch 2 at q = (1/7, 1/7, 0), ×4, 22 cm⁻¹, 1.8 km/s, 0.96 ps, 5.1%; branch 3 at q = (1/7, 0, 0), ×2, 32 cm⁻¹, 3.2 km/s, 0.46 ps, 4.9%; branch 2 at q = (1/7, 0, 0), ×2, 17 cm⁻¹, 1.7 km/s, 1.4 ps, 4.3%; branch 3 at q = (1/7, 1/7, 0), ×4, 37 cm⁻¹, 2.4 km/s, 0.34 ps, 3.3%; branch 1 at q = (1/7, 2/7, 1/3), ×8, 29 cm⁻¹, 1.5 km/s, 0.52 ps, 3.1%; branch 3 at q = (0, 1/7, 0), ×2, 22 cm⁻¹, 3.1 km/s, 0.42 ps, 2.9%; branch 1 at q = (1/7, 1/7, 1/3), ×8, 25 cm⁻¹, 1.8 km/s, 0.24 ps, 2.6%. The modes nearest Γ also stand for the longer waves that the mesh misses, so their shares, and those of the lowest frequencies, depend on the mesh. The four-phonon rates are sampled at random, so the lifetime and share of a mode that is scattered mostly that way can be far off.", "It would be 3% higher without four-phonon scattering, the same with one isotope of each element, and the same by relaxation times. Tunnelling between modes gives 99% of it, or 3.6 W/(m K), which is left out of the shares of the heat above. Tunnelling isn't calculated again for any figure in grains, with one isotope or without four-phonon scattering. In grains of 100 nm, whose walls scatter every phonon, it is 3.61 W/(m K), or 100% as much.", "At 600 K its phonons are strongly damped. Heat then also shifts their frequencies, which is left out, and can change the value by a third or more. The widths and the four-phonon share may be too high, and the conductivity too low, since the crystal has stiff bonds, with phonons up to 3280 cm⁻¹, and where such bonds swing, as in a molecular ion, this method can overstate four-phonon scattering. Hydrogen's zero-point motion is large, and its effect on the force constants is left out. In our test, r²SCAN gave LiH 1.5 times its measured conductivity, and NaH 3 times a pressed pellet's.", "In its harmonic spectrum, by frozen waves, a mode at Γ or on the zone's boundary is too soft, beside the calculation's noise, to be sure of its frequency or that it's real.", "The remaining notes are on the crystal's structure and ground state.", "Its volume ends 6% smaller than in the measured structure from which it began. The calculation leaves out thermal and zero-point expansion."]}, "run_times": {"this_property": ["Drawing of randomly displaced supercells: 4 s on 4 vCPUs (AMD EPYC).", "r²SCAN+rVV10 single point, 74 runs: from 18 s (108 atoms, 4 k-points) to 1.9 min (180 atoms, 6 k-points) on 16 vCPUs, summing to 53 min.", "r²SCAN DFPT permittivity and Born charges with their ground state (36 atoms, 36 k-points): 2.1 min on 16 vCPUs (AMD EPYC).", "phono3py and FourPhonon, phonon Boltzmann transport with three-phonon scattering and randomly sampled four-phonon processes, after a fit of force constants to given forces (36 atoms, 147 three-phonon q-points): 13 min on 16 vCPUs (AMD EPYC).", "Together these used 18 vCPU-hours."]}}